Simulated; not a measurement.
{"material": "Pd on Cd₂SeTe(110)", "family": "semiconductors under one contact", "design": {"semiconductor": "Cd2SeTe", "face": "(110)", "contact": "Pd"}, "name": "Pd on Cd₂SeTe(110)", "semiconductor": "Cd2SeTe", "semiconductor_face": "(110)", "contact": "Pd", "contact_structure": "fcc", "contact_space_group": "Fm-3m", "spin": "none, so any magnetic order is left out", "terminating_element": null, "segregated_element": null, "method": "Periodic cells of alternating semiconductor and contact, each with two interfaces and its own orientation of the contact, which takes the strain. The learned potential PET-MAD chose each cell's endings and arrangement. Our DFT code then relaxed all but the semiconductor's middle in r²SCAN (PAW, 480 eV). A barrier joins r²SCAN's Fermi level to the bulk's HSE06 band edges through the electrostatic potential in that middle, with spin–orbit coupling in the valence edge. It and the interface energy are means of the cell's two interfaces. The interface energy is against the bulk semiconductor and the strained contact, whose strain energy is the learned potential's, at the chemical potentials given, which are in the middle of any range that is left free, and against the pure element for any added atoms. That with no reservoir has each cell at the potentials that favour it least, of those that the two crystals allow with the difference between the two mixed elements held as given. A relaxation has settled once its forces are under 0.12 eV/Å and the next step promises under 0.03 eV, or once they are under 0.35 eV/Å and two steps have gained under 0.03 eV.", "check_against_measurements": {"summary": "The calculated electron barriers were compared with 84 published values, for cleanly laid metals and a few silicides on 16 semiconductors, and their difference between two semiconductors under one contact was 0.42 eV off (root mean square), or 0.38 eV without two partly finished cases. Diamond, SiC, GaN and ZnO were then set aside, as their barriers had been 0.6 to 1.2 eV off in separate checks of changing the contact, and on the other eleven it was 0.30 eV off, against 0.58 eV for predicting none, with barriers that were 0.16 eV too low on average, and nearly 0.4 eV on ZnS, ZnTe and CdTe. The difference between two contacts on one III–V crystal was worse than predicting none, and so was that between two nitrides or other such compounds on Si or Ge. On Ge, counting a later comparison, six of the seven contacts that were calculated under 0.35 eV measure 0.49 to 0.60. The ordered alloys, InAs, GaSb, AlSb, AlP, BP, BAs, BeTe, CdSe, the polar faces of CdS, compound contacts on any of these but Si and Ge, hole barriers, interface energies and the effect of changing the face are unchecked.", "properties": {"electron barrier": {"bar": "missed, with an error in a change of 0.42 eV, against a bar of 0.40 and 1.50 for predicting no change, once two partly finished cases are counted", "least_change_taken_as_resolved": "0.45 eV"}}, "failed": {"a barrier's change between two contacts on one III–V crystal": "an error in a change of 0.22 eV, against a bar of 0.40 and 0.17 for predicting no change", "a barrier's change between two nitrides or other such compounds on Si or Ge": "an error in a change of 0.36 eV, against a bar of 0.40 and 0.26 for predicting no change"}}, "notes": ["every interface is clean and at 0 K; the search lets the outer 3 to 4 Å of each crystal mix, which for a reactive metal can take up most or all of the contact, as that may be only 11 Å thick", "the search is short and can miss the lowest arrangement, and the barriers have no image lowering or band bending", "the k-mesh is shifted to leave out the zone's centre, so states at a band's very edge aren't sampled; a negative barrier means that the Fermi level lies in the band, and its size is rough", "VASP supplied the band edges' small steps from the k-mesh to the true extrema, and the spin–orbit shift", "the two mixed elements' chemical potentials differ as the energies of formation of CdSe and CdTe do, or as nearly as the contact allows", "Cd₂SeTe is an ordered crystal, which stands for the alloy with equal parts", "a parent compound's calculated gap is 0.2 to 0.4 eV too narrow, so this crystal's is probably narrower than the real alloy's"], "caution": "Some of these results are doubtful; see the notes after them.", "electron_barrier_eV": 0.06, "hole_barrier_eV": 1.04, "hse06_band_gap_eV": 1.1, "interface_energy_J_per_m2": 0.05, "interface_energy_with_no_reservoir_J_per_m2": 0.09, "values_are": "means over the cells", "cells_without_a_result": 0, "barrier_standard_error_eV": 0.07, "barrier_standard_error_is": "from the 0.14 eV by which such a contact's cells usually scatter", "chemical_potentials_against_the_elements_eV": {"Cd": -0.55, "Se": -0.95, "Te": -0.55, "Pd": 0.0}, "cells": [{"contact_face": "(110)", "contact_strains_percent": [-0.3, -0.9], "area_angstrom2": 85.4, "formula": "Cd38Pd68Se18Te21", "electron_barrier_eV": 0.15, "hole_barrier_eV": 0.95, "interface_energy_J_per_m2": 0.14, "rough_electron_barriers_at_the_semiconductors_upper_and_lower_faces_from_the_field_in_its_middle_eV": [0.06, 0.24], "k_mesh": [4, 2, 1], "largest_force_eV_per_angstrom": 0.076, "relaxation_settled": true, "thickest_mixed_layer_angstrom": 4.1, "contact_atoms": 68, "contact_atoms_over_3.6_angstrom_from_the_semiconductors": 25, "structure_from_the_learned_potential": {"lattice_angstrom": [[4.501, 6.324, 0.0], [-9.002, 6.324, 0.0], [-1.035, -1.809, 38.95]], "species": ["Pd", "Pd", "Pd", "Pd", "Pd", "Pd", "Pd", "Pd", "Pd", "Pd", "Pd", "Pd", "Pd", "Pd", "Pd", "Pd", "Te", "Te", "Pd", "Pd", "Cd", "Cd", "Pd", "Pd", "Te", "Cd", "Pd", "Pd", "Cd", "Cd", "Se", "Cd", "Se", "Se", "Te", "Te", "Te", "Cd", "Cd", "Cd", "Se", "Cd", "Se", "Cd", "Se", "Cd", "Cd", "Te", "Cd", "Te", "Cd", "Te", "Se", "Cd", "Se", "Cd", "Se", "Cd", "Cd", "Te", "Cd", "Te", "Cd", "Te", "Se", "Cd", "Se", "Cd", "Se", "Cd", "Cd", "Te", "Cd", "Te", "Cd", "Te", "Se", "Cd", "Se", "Cd", "Se", "Cd", "Cd", "Cd", "Cd", "Te", "Te", "Te", "Se", "Pd", "Se", "Cd", "Se", "Cd", "Cd", "Pd", "Te", "Pd", "Cd", "Pd", "Pd", "Pd", "Pd", "Pd", "Pd", "Pd", "Pd", "Cd", "Pd", "Pd", "Pd", "Te", "Te", "Pd", "Pd", "Pd", "Pd", "Pd", "Pd", "Pd", "Pd", "Pd", "Pd", "Pd", "Pd", "Pd", "Pd", "Pd", "Pd", "Pd", "Pd", "Pd", "Pd", "Pd", "Pd", "Pd", "Pd", "Pd", "Pd", "Pd", "Pd", "Pd", "Pd", "Pd", "Pd"], "cartesian_positions_angstrom": [[-1.952, 5.221, -17.065], [0.324, 3.658, -17.04], [-4.232, 6.794, -17.075], [-1.956, 9.985, -17.056], [-6.459, 8.367, -17.034], [0.271, 8.375, -17.016], [-4.186, 11.605, -16.999], [2.553, 6.787, -16.979], [-4.206, 4.428, -15.737], [-4.143, 9.219, -15.706], [-1.967, 2.819, -15.702], [-2.036, 7.53, -15.703], [2.577, 4.46, -15.485], [0.284, 6.126, -15.477], [-6.409, 5.967, -15.49], [0.327, 1.263, -15.45], [0.139, 3.763, -14.395], [-6.07, 8.261, -14.297], [-1.845, 9.799, -14.219], [-2.13, 5.084, -14.134], [-4.08, 11.462, -14.036], [2.528, 6.923, -14.02], [-3.671, 2.714, -13.644], [-3.654, 7.886, -13.266], [-1.056, 7.297, -13.256], [-4.754, 5.436, -13.211], [2.101, 4.438, -12.702], [0.95, 6.934, -11.685], [-2.109, 3.652, -11.601], [-2.35, 9.606, -11.403], [-4.581, 11.214, -11.34], [-5.472, 8.645, -11.308], [0.341, 4.546, -10.863], [-4.578, 4.554, -10.753], [-2.226, 1.683, -9.296], [-2.312, 7.892, -9.065], [-6.737, 7.836, -8.988], [4.414, 6.25, -8.989], [0.023, 6.326, -8.859], [-4.501, 6.183, -8.65], [-4.483, 4.583, -6.585], [-2.295, 9.537, -6.795], [-4.507, 11.082, -6.772], [2.25, 3.287, -6.772], [-0.004, 4.737, -6.718], [-2.201, 3.167, -6.842], [-4.501, 6.213, -4.5], [-2.25, 7.905, -4.5], [-4.501, 12.537, -4.5], [-6.751, 7.905, -4.5], [0.0, 6.213, -4.5], [2.25, 7.905, -4.5], [-4.501, 4.744, -2.25], [-2.25, 9.598, -2.25], [-4.501, 11.068, -2.25], [2.25, 3.273, -2.25], [0.0, 4.744, -2.25], [-2.25, 3.273, -2.25], [-4.501, 6.213, 0.0], [-2.25, 7.905, 0.0], [-4.501, 12.537, 0.0], [-6.751, 7.905, 0.0], [0.0, 6.213, 0.0], [2.25, 7.905, 0.0], [-4.501, 4.744, 2.25], [-2.25, 9.598, 2.25], [-4.501, 11.068, 2.25], [2.25, 3.273, 2.25], [0.0, 4.744, 2.25], [-2.25, 3.273, 2.25], [-4.501, 6.213, 4.5], [-2.25, 7.905, 4.5], [-4.501, 12.537, 4.5], [-6.751, 7.905, 4.5], [0.0, 6.213, 4.5], [2.25, 7.905, 4.5], [-4.512, 4.72, 6.714], [-2.246, 9.567, 6.75], [-4.505, 11.006, 6.708], [2.217, 3.239, 6.779], [-0.016, 4.744, 6.748], [-2.263, 3.244, 6.795], [0.017, 6.4, 8.818], [-4.576, 6.207, 8.93], [-4.396, 12.436, 8.922], [-2.327, 7.935, 9.035], [-2.089, 1.534, 9.053], [-6.801, 7.99, 9.12], [-4.334, 4.181, 10.784], [-1.712, 3.231, 11.051], [-0.187, 5.195, 11.333], [-2.399, 9.661, 11.307], [-4.348, 11.475, 11.493], [1.359, 2.784, 11.69], [1.003, 7.776, 11.998], [-2.87, 5.771, 11.994], [-5.007, 7.279, 12.302], [1.701, 5.188, 13.101], [-0.804, 1.534, 13.136], [-7.476, 6.538, 13.161], [-5.242, 9.769, 13.163], [-5.277, 4.726, 13.26], [-0.734, 6.42, 13.509], [-2.856, 8.25, 13.547], [-2.691, 3.509, 13.628], [1.441, 2.687, 14.607], [3.799, 5.717, 14.824], [-0.53, 8.852, 14.84], [1.622, 7.31, 14.87], [-5.305, 7.392, 14.844], [-3.048, 5.836, 14.947], [-3.037, 10.6, 14.998], [-0.654, 4.236, 15.151], [-5.278, 4.97, 16.22], [-0.709, 1.826, 16.262], [1.576, 4.992, 16.275], [-5.275, 9.705, 16.271], [-7.496, 6.643, 16.255], [-0.73, 6.584, 16.349], [-2.976, 8.201, 16.322], [-2.96, 3.428, 16.388], [-2.997, 10.559, 17.734], [-5.262, 7.373, 17.682], [3.773, 5.798, 17.707], [1.516, 2.627, 17.701], [1.537, 7.364, 17.723], [-0.715, 4.205, 17.814], [-0.728, 8.957, 17.726], [-3.02, 5.811, 17.719], [-5.244, 9.749, 19.117], [-7.492, 6.6, 19.126], [1.532, 5.004, 19.132], [-0.727, 1.83, 19.149], [-0.738, 6.592, 19.132], [-2.985, 3.415, 19.132], [-3.0, 8.167, 19.106], [-5.247, 5.017, 19.08], [1.531, 2.646, 20.551], [3.76, 5.788, 20.537], [-0.724, 4.228, 20.566], [1.505, 7.355, 20.51], [-3.0, 5.791, 20.486], [-0.742, 8.956, 20.483], [-5.241, 7.39, 20.489], [-2.995, 10.534, 20.518]]}, "structure_relaxed_in_r2scan": {"lattice_angstrom": [[4.501, 6.324, 0.0], [-9.002, 6.324, 0.0], [-1.036, -1.801, 38.977]], "species": ["Pd", "Pd", "Pd", "Pd", "Pd", "Pd", "Pd", "Pd", "Pd", "Pd", "Pd", "Pd", "Pd", "Pd", "Pd", "Pd", "Te", "Te", "Pd", "Pd", "Cd", "Cd", "Pd", "Pd", "Te", "Cd", "Pd", "Pd", "Cd", "Cd", "Se", "Cd", "Se", "Se", "Te", "Te", "Te", "Cd", "Cd", "Cd", "Se", "Cd", "Se", "Cd", "Se", "Cd", "Cd", "Te", "Cd", "Te", "Cd", "Te", "Se", "Cd", "Se", "Cd", "Se", "Cd", "Cd", "Te", "Cd", "Te", "Cd", "Te", "Se", "Cd", "Se", "Cd", "Se", "Cd", "Cd", "Te", "Cd", "Te", "Cd", "Te", "Se", "Cd", "Se", "Cd", "Se", "Cd", "Cd", "Cd", "Cd", "Te", "Te", "Te", "Se", "Pd", "Se", "Cd", "Se", "Cd", "Cd", "Pd", "Te", "Pd", "Cd", "Pd", "Pd", "Pd", "Pd", "Pd", "Pd", "Pd", "Pd", "Cd", "Pd", "Pd", "Pd", "Te", "Te", "Pd", "Pd", "Pd", "Pd", "Pd", "Pd", "Pd", "Pd", "Pd", "Pd", "Pd", "Pd", "Pd", "Pd", "Pd", "Pd", "Pd", "Pd", "Pd", "Pd", "Pd", "Pd", "Pd", "Pd", "Pd", "Pd", "Pd", "Pd", "Pd", "Pd", "Pd", "Pd"], "cartesian_positions_angstrom": [[-1.96, 5.212, -17.087], [0.321, 3.656, -17.06], [-4.217, 6.798, -17.083], [-1.955, 9.972, -17.058], [-6.454, 8.364, -17.044], [0.285, 8.368, -17.025], [-4.197, 11.588, -17.018], [2.549, 6.779, -16.994], [-4.203, 4.429, -15.749], [-4.15, 9.192, -15.697], [-1.961, 2.817, -15.688], [-2.004, 7.529, -15.708], [2.591, 4.467, -15.5], [0.279, 6.11, -15.506], [-6.402, 5.983, -15.525], [0.31, 1.232, -15.487], [0.16, 3.746, -14.421], [-6.041, 8.22, -14.235], [-1.856, 9.818, -14.232], [-2.119, 5.096, -14.152], [-4.078, 11.454, -14.066], [2.505, 6.914, -14.024], [-3.706, 2.714, -13.682], [-3.612, 7.866, -13.239], [-1.035, 7.286, -13.238], [-4.744, 5.415, -13.204], [2.106, 4.449, -12.679], [0.992, 7.012, -11.643], [-2.138, 3.588, -11.631], [-2.352, 9.638, -11.426], [-4.586, 11.246, -11.326], [-5.445, 8.655, -11.298], [0.286, 4.553, -10.895], [-4.588, 4.562, -10.708], [-2.221, 1.67, -9.255], [-2.328, 7.904, -9.054], [-6.755, 7.856, -8.984], [4.412, 6.222, -8.975], [0.005, 6.31, -8.901], [-4.525, 6.2, -8.637], [-4.488, 4.591, -6.574], [-2.289, 9.548, -6.797], [-4.504, 11.076, -6.75], [2.247, 3.299, -6.773], [-0.006, 4.75, -6.722], [-2.205, 3.2, -6.836], [-4.501, 6.213, -4.5], [-2.25, 7.905, -4.5], [-4.501, 12.537, -4.5], [-6.751, 7.905, -4.5], [0.0, 6.213, -4.5], [2.25, 7.905, -4.5], [-4.501, 4.744, -2.25], [-2.25, 9.598, -2.25], [-4.501, 11.068, -2.25], [2.25, 3.273, -2.25], [0.0, 4.744, -2.25], [-2.25, 3.273, -2.25], [-4.501, 6.213, 0.0], [-2.25, 7.905, 0.0], [-4.501, 12.537, 0.0], [-6.751, 7.905, 0.0], [0.0, 6.213, 0.0], [2.25, 7.905, 0.0], [-4.501, 4.744, 2.25], [-2.25, 9.598, 2.25], [-4.501, 11.068, 2.25], [2.25, 3.273, 2.25], [0.0, 4.744, 2.25], [-2.25, 3.273, 2.25], [-4.501, 6.213, 4.5], [-2.25, 7.905, 4.5], [-4.501, 12.537, 4.5], [-6.751, 7.905, 4.5], [0.0, 6.213, 4.5], [2.25, 7.905, 4.5], [-4.516, 4.727, 6.707], [-2.254, 9.585, 6.744], [-4.52, 11.013, 6.704], [2.212, 3.236, 6.788], [-0.022, 4.743, 6.74], [-2.272, 3.26, 6.788], [-0.024, 6.399, 8.808], [-4.589, 6.195, 8.953], [-4.398, 12.428, 8.931], [-2.36, 7.954, 9.017], [-2.111, 1.531, 9.031], [-6.805, 7.997, 9.125], [-4.377, 4.154, 10.752], [-1.576, 3.186, 11.026], [-0.204, 5.262, 11.332], [-2.424, 9.678, 11.312], [-4.365, 11.486, 11.49], [1.373, 2.796, 11.726], [1.028, 7.804, 11.978], [-2.824, 5.652, 11.992], [-4.959, 7.243, 12.324], [1.758, 5.239, 13.031], [-0.806, 1.54, 13.174], [-7.469, 6.572, 13.167], [-5.235, 9.753, 13.171], [-5.282, 4.71, 13.206], [-0.715, 6.447, 13.507], [-2.842, 8.24, 13.551], [-2.732, 3.479, 13.628], [1.435, 2.711, 14.618], [3.796, 5.717, 14.838], [-0.537, 8.857, 14.864], [1.611, 7.311, 14.874], [-5.304, 7.397, 14.856], [-3.031, 5.825, 14.927], [-3.06, 10.592, 15.026], [-0.675, 4.224, 15.16], [-5.271, 4.975, 16.205], [-0.708, 1.82, 16.272], [1.562, 4.995, 16.277], [-5.29, 9.698, 16.285], [-7.496, 6.638, 16.261], [-0.731, 6.582, 16.352], [-2.982, 8.191, 16.322], [-2.964, 3.43, 16.398], [-2.996, 10.557, 17.746], [-5.254, 7.354, 17.695], [3.768, 5.792, 17.702], [1.523, 2.617, 17.702], [1.531, 7.366, 17.732], [-0.7, 4.195, 17.823], [-0.734, 8.956, 17.718], [-3.007, 5.814, 17.709], [-5.241, 9.736, 19.128], [-7.486, 6.591, 19.139], [1.542, 5.013, 19.146], [-0.738, 1.821, 19.16], [-0.734, 6.594, 19.132], [-2.981, 3.415, 19.134], [-2.994, 8.162, 19.117], [-5.228, 5.011, 19.083], [1.526, 2.641, 20.55], [3.768, 5.788, 20.545], [-0.725, 4.232, 20.569], [1.493, 7.352, 20.533], [-2.989, 5.794, 20.493], [-0.743, 8.962, 20.49], [-5.234, 7.381, 20.505], [-2.99, 10.528, 20.524]]}}, {"contact_face": "(311)", "contact_strains_percent": [3.2, -6.7], "area_angstrom2": 85.4, "formula": "Cd39Pd80Se18Te21", "electron_barrier_eV": 0.15, "hole_barrier_eV": 0.95, "interface_energy_J_per_m2": -0.06, "rough_electron_barriers_at_the_semiconductors_upper_and_lower_faces_from_the_field_in_its_middle_eV": [0.31, -0.01], "k_mesh": [4, 2, 1], "largest_force_eV_per_angstrom": 0.076, "relaxation_settled": true, "thickest_mixed_layer_angstrom": 2.8, "contact_atoms": 80, "contact_atoms_over_3.6_angstrom_from_the_semiconductors": 39, "structure_from_the_learned_potential": {"lattice_angstrom": [[4.501, 6.324, 0.0], [-9.002, 6.324, 0.0], [-1.681, 4.606, 41.173]], "species": ["Pd", "Pd", "Pd", "Pd", "Pd", "Pd", "Pd", "Pd", "Pd", "Pd", "Pd", "Pd", "Pd", "Pd", "Te", "Cd", "Pd", "Pd", "Pd", "Pd", "Pd", "Te", "Te", "Pd", "Pd", "Pd", "Cd", "Cd", "Pd", "Cd", "Cd", "Cd", "Se", "Se", "Se", "Te", "Te", "Te", "Cd", "Cd", "Cd", "Se", "Cd", "Se", "Cd", "Se", "Cd", "Cd", "Te", "Cd", "Te", "Cd", "Te", "Se", "Cd", "Se", "Cd", "Se", "Cd", "Cd", "Te", "Cd", "Te", "Cd", "Te", "Se", "Cd", "Se", "Cd", "Se", "Cd", "Cd", "Te", "Cd", "Te", "Cd", "Te", "Se", "Cd", "Se", "Cd", "Se", "Cd", "Cd", "Cd", "Cd", "Te", "Te", "Te", "Se", "Se", "Se", "Cd", "Cd", "Cd", "Pd", "Pd", "Cd", "Pd", "Te", "Pd", "Te", "Pd", "Pd", "Pd", "Cd", "Cd", "Pd", "Te", "Pd", "Pd", "Pd", "Pd", "Pd", "Pd", "Pd", "Pd", "Pd", "Pd", "Pd", "Pd", "Pd", "Pd", "Pd", "Pd", "Pd", "Pd", "Pd", "Pd", "Pd", "Pd", "Pd", "Pd", "Pd", "Pd", "Pd", "Pd", "Pd", "Pd", "Pd", "Pd", "Pd", "Pd", "Pd", "Pd", "Pd", "Pd", "Pd", "Pd", "Pd", "Pd", "Pd", "Pd", "Pd", "Pd", "Pd", "Pd", "Pd"], "cartesian_positions_angstrom": [[-2.13, 10.527, -17.135], [-2.161, 7.756, -17.034], [2.346, 5.985, -17.019], [-2.158, 2.344, -16.978], [2.289, 3.248, -16.983], [-6.671, 6.881, -17.015], [-2.16, 5.055, -16.96], [-4.594, 10.829, -15.914], [-0.048, 0.831, -15.813], [-0.097, 3.494, -15.729], [-4.651, 8.104, -15.741], [-4.574, 5.357, -15.736], [-0.03, 8.96, -15.717], [-0.05, 6.207, -15.691], [-2.523, 9.363, -14.875], [2.084, 4.788, -14.502], [-2.459, 3.953, -14.454], [-2.501, 6.635, -14.437], [2.202, 7.584, -14.414], [-7.09, 5.61, -14.452], [-7.033, 8.38, -14.347], [-5.016, 6.828, -13.426], [-0.16, 7.421, -13.328], [-4.615, 9.852, -13.245], [-5.024, 3.932, -13.21], [-0.115, 3.472, -13.047], [-0.042, 0.586, -13.028], [-2.243, 5.355, -12.06], [1.656, 5.964, -12.061], [-2.223, 2.349, -11.766], [-6.837, 9.139, -11.664], [-2.531, 9.898, -11.359], [-4.926, 11.303, -11.135], [-0.007, 4.539, -10.736], [-4.328, 4.222, -10.757], [-2.332, 7.954, -9.227], [-6.729, 7.855, -9.142], [-2.182, 1.612, -9.004], [-4.504, 6.178, -8.903], [0.014, -0.071, -8.711], [0.005, 6.429, -8.763], [-4.523, 4.7, -6.701], [-2.236, 9.488, -6.829], [-4.496, 10.953, -6.669], [2.221, 3.199, -6.826], [0.007, 4.74, -6.712], [-2.246, 3.297, -6.741], [-4.501, 6.213, -4.5], [-2.25, 7.905, -4.5], [-4.501, 12.537, -4.5], [-6.751, 7.905, -4.5], [0.0, 6.213, -4.5], [2.25, 7.905, -4.5], [-4.501, 4.744, -2.25], [-2.25, 9.598, -2.25], [-4.501, 11.068, -2.25], [2.25, 3.273, -2.25], [0.0, 4.744, -2.25], [-2.25, 3.273, -2.25], [-4.501, 6.213, 0.0], [-2.25, 7.905, 0.0], [-4.501, 12.537, 0.0], [-6.751, 7.905, 0.0], [0.0, 6.213, 0.0], [2.25, 7.905, 0.0], [-4.501, 4.744, 2.25], [-2.25, 9.598, 2.25], [-4.501, 11.068, 2.25], [2.25, 3.273, 2.25], [0.0, 4.744, 2.25], [-2.25, 3.273, 2.25], [-4.501, 6.213, 4.5], [-2.25, 7.905, 4.5], [-4.501, 12.537, 4.5], [-6.751, 7.905, 4.5], [0.0, 6.213, 4.5], [2.25, 7.905, 4.5], [-4.517, 4.721, 6.705], [-2.244, 9.514, 6.823], [-4.506, 10.97, 6.67], [2.228, 3.197, 6.832], [-0.009, 4.714, 6.701], [-2.267, 3.289, 6.748], [-0.081, 6.376, 8.78], [-4.482, 12.474, 8.827], [-4.43, 6.227, 8.903], [2.275, 7.835, 8.945], [-6.734, 7.834, 9.119], [-2.304, 8.035, 9.231], [-0.186, 4.365, 10.656], [-4.284, 4.351, 10.833], [-4.726, 11.17, 11.155], [-2.329, 9.9, 11.524], [-6.804, 9.273, 11.561], [-2.414, 2.338, 11.631], [1.53, 5.801, 11.903], [-2.155, 5.212, 12.013], [-0.279, 0.603, 12.884], [-0.175, 3.376, 13.01], [-0.517, 7.167, 13.013], [-4.864, 5.162, 13.123], [-4.508, 7.915, 13.299], [-7.069, 8.121, 14.138], [-2.355, 9.167, 14.188], [1.905, 7.336, 14.225], [1.973, 4.549, 14.326], [-2.656, 3.704, 14.353], [-2.592, 6.418, 14.466], [-7.068, 5.394, 14.631], [-4.918, 9.425, 15.515], [-0.44, 2.22, 15.507], [4.025, 5.847, 15.544], [-0.48, 4.92, 15.59], [-5.008, 6.69, 15.645], [-0.43, 7.638, 15.644], [-4.956, 3.98, 15.754], [1.64, 6.105, 16.797], [-2.843, 2.477, 16.848], [1.643, 3.386, 16.803], [-2.862, 7.913, 16.851], [-7.402, 7.04, 16.877], [-2.873, 5.196, 16.922], [-2.905, 10.598, 16.937], [-0.799, 0.98, 18.041], [-0.772, 3.68, 18.029], [-0.769, 6.393, 18.061], [-5.295, 5.504, 18.132], [-0.777, 9.084, 18.128], [-5.272, 8.223, 18.06], [-5.308, 10.921, 18.043], [1.31, 2.172, 19.266], [1.311, 4.886, 19.241], [1.306, 7.582, 19.297], [-3.188, 6.702, 19.299], [-3.198, 3.97, 19.315], [-3.198, 9.394, 19.323], [-7.722, 5.78, 19.325], [-5.598, 9.698, 20.498], [3.376, 6.078, 20.514], [-1.103, 2.469, 20.475], [-1.108, 7.886, 20.529], [-1.098, 5.181, 20.469], [-5.621, 4.266, 20.555], [-5.602, 6.988, 20.512], [-3.525, 10.888, 21.766], [-8.013, 7.283, 21.701], [0.998, 3.678, 21.662], [-3.53, 2.752, 21.74], [0.966, 6.364, 21.723], [-3.517, 5.478, 21.714], [-3.511, 8.183, 21.756], [-5.918, 5.766, 22.969], [-5.9, 8.469, 22.949], [3.056, 4.844, 22.954], [-1.421, 3.981, 22.866], [-1.458, 1.234, 22.918], [-1.438, 6.676, 22.936], [-1.438, 9.385, 23.007]]}, "structure_relaxed_in_r2scan": {"lattice_angstrom": [[4.501, 6.324, 0.0], [-9.002, 6.324, 0.0], [-1.67, 4.615, 41.2]], "species": ["Pd", "Pd", "Pd", "Pd", "Pd", "Pd", "Pd", "Pd", "Pd", "Pd", "Pd", "Pd", "Pd", "Pd", "Te", "Cd", "Pd", "Pd", "Pd", "Pd", "Pd", "Te", "Te", "Pd", "Pd", "Pd", "Cd", "Cd", "Pd", "Cd", "Cd", "Cd", "Se", "Se", "Se", "Te", "Te", "Te", "Cd", "Cd", "Cd", "Se", "Cd", "Se", "Cd", "Se", "Cd", "Cd", "Te", "Cd", "Te", "Cd", "Te", "Se", "Cd", "Se", "Cd", "Se", "Cd", "Cd", "Te", "Cd", "Te", "Cd", "Te", "Se", "Cd", "Se", "Cd", "Se", "Cd", "Cd", "Te", "Cd", "Te", "Cd", "Te", "Se", "Cd", "Se", "Cd", "Se", "Cd", "Cd", "Cd", "Cd", "Te", "Te", "Te", "Se", "Se", "Se", "Cd", "Cd", "Cd", "Pd", "Pd", "Cd", "Pd", "Te", "Pd", "Te", "Pd", "Pd", "Pd", "Cd", "Cd", "Pd", "Te", "Pd", "Pd", "Pd", "Pd", "Pd", "Pd", "Pd", "Pd", "Pd", "Pd", "Pd", "Pd", "Pd", "Pd", "Pd", "Pd", "Pd", "Pd", "Pd", "Pd", "Pd", "Pd", "Pd", "Pd", "Pd", "Pd", "Pd", "Pd", "Pd", "Pd", "Pd", "Pd", "Pd", "Pd", "Pd", "Pd", "Pd", "Pd", "Pd", "Pd", "Pd", "Pd", "Pd", "Pd", "Pd", "Pd", "Pd", "Pd", "Pd"], "cartesian_positions_angstrom": [[-2.144, 10.508, -17.147], [-2.175, 7.728, -17.048], [2.344, 5.97, -17.044], [-2.172, 2.329, -16.966], [2.264, 3.229, -16.993], [-6.68, 6.867, -17.018], [-2.174, 5.035, -16.951], [-4.604, 10.811, -15.936], [-0.052, 0.814, -15.807], [-0.098, 3.465, -15.704], [-4.652, 8.084, -15.773], [-4.579, 5.34, -15.751], [-0.044, 8.947, -15.704], [-0.051, 6.177, -15.7], [-2.551, 9.364, -14.883], [2.078, 4.777, -14.539], [-2.455, 3.93, -14.452], [-2.503, 6.64, -14.432], [2.194, 7.563, -14.419], [-7.099, 5.608, -14.455], [-7.033, 8.377, -14.354], [-5.029, 6.857, -13.432], [-0.158, 7.419, -13.344], [-4.611, 9.981, -13.223], [-4.977, 4.011, -13.203], [-0.107, 3.463, -13.02], [-0.061, 0.551, -13.036], [-2.281, 5.315, -12.093], [1.659, 5.925, -12.088], [-2.224, 2.311, -11.787], [-6.831, 9.166, -11.689], [-2.5, 9.993, -11.396], [-4.922, 11.28, -11.034], [-0.064, 4.552, -10.718], [-4.353, 4.196, -10.704], [-2.336, 7.99, -9.231], [-6.732, 7.877, -9.137], [-2.186, 1.614, -8.985], [-4.494, 6.194, -8.922], [0.017, -0.06, -8.668], [-0.013, 6.437, -8.775], [-4.524, 4.719, -6.698], [-2.226, 9.496, -6.832], [-4.49, 10.948, -6.64], [2.22, 3.215, -6.829], [0.007, 4.75, -6.705], [-2.251, 3.315, -6.742], [-4.501, 6.213, -4.5], [-2.25, 7.905, -4.5], [-4.501, 12.537, -4.5], [-6.751, 7.905, -4.5], [0.0, 6.213, -4.5], [2.25, 7.905, -4.5], [-4.501, 4.744, -2.25], [-2.25, 9.598, -2.25], [-4.501, 11.068, -2.25], [2.25, 3.273, -2.25], [0.0, 4.744, -2.25], [-2.25, 3.273, -2.25], [-4.501, 6.213, 0.0], [-2.25, 7.905, 0.0], [-4.501, 12.537, 0.0], [-6.751, 7.905, 0.0], [0.0, 6.213, 0.0], [2.25, 7.905, 0.0], [-4.501, 4.744, 2.25], [-2.25, 9.598, 2.25], [-4.501, 11.068, 2.25], [2.25, 3.273, 2.25], [0.0, 4.744, 2.25], [-2.25, 3.273, 2.25], [-4.501, 6.213, 4.5], [-2.25, 7.905, 4.5], [-4.501, 12.537, 4.5], [-6.751, 7.905, 4.5], [0.0, 6.213, 4.5], [2.25, 7.905, 4.5], [-4.512, 4.731, 6.697], [-2.233, 9.524, 6.827], [-4.499, 10.966, 6.65], [2.226, 3.211, 6.83], [0.0, 4.728, 6.693], [-2.258, 3.314, 6.738], [-0.065, 6.35, 8.831], [-4.48, 12.458, 8.822], [-4.412, 6.25, 8.896], [2.284, 7.833, 8.901], [-6.728, 7.832, 9.096], [-2.272, 8.047, 9.222], [-0.172, 4.29, 10.587], [-4.253, 4.392, 10.82], [-4.692, 11.153, 11.126], [-2.293, 9.934, 11.518], [-6.786, 9.293, 11.553], [-2.423, 2.307, 11.616], [1.395, 5.805, 11.909], [-2.086, 5.167, 12.026], [-0.286, 0.552, 12.89], [-0.162, 3.316, 12.973], [-0.554, 7.198, 13.059], [-4.897, 5.101, 13.124], [-4.51, 7.896, 13.328], [-7.062, 8.129, 14.127], [-2.354, 9.181, 14.184], [1.887, 7.355, 14.194], [1.956, 4.56, 14.316], [-2.64, 3.713, 14.362], [-2.608, 6.413, 14.479], [-7.076, 5.416, 14.669], [-4.92, 9.446, 15.527], [-0.45, 2.222, 15.479], [4.002, 5.852, 15.542], [-0.48, 4.945, 15.563], [-5.014, 6.708, 15.679], [-0.443, 7.652, 15.675], [-4.938, 3.99, 15.762], [1.64, 6.114, 16.785], [-2.839, 2.488, 16.848], [1.646, 3.395, 16.777], [-2.88, 7.924, 16.858], [-7.42, 7.06, 16.889], [-2.859, 5.207, 16.932], [-2.895, 10.61, 16.956], [-0.791, 0.99, 18.044], [-0.753, 3.687, 18.012], [-0.761, 6.402, 18.074], [-5.278, 5.521, 18.138], [-0.77, 9.1, 18.143], [-5.273, 8.243, 18.075], [-5.297, 10.938, 18.046], [1.319, 2.184, 19.272], [1.319, 4.882, 19.236], [1.312, 7.577, 19.3], [-3.18, 6.713, 19.321], [-3.182, 3.972, 19.323], [-3.188, 9.407, 19.335], [-7.71, 5.795, 19.334], [-5.599, 9.699, 20.508], [3.379, 6.07, 20.518], [-1.097, 2.457, 20.477], [-1.113, 7.889, 20.55], [-1.097, 5.175, 20.47], [-5.62, 4.277, 20.573], [-5.605, 7.0, 20.528], [-3.536, 10.88, 21.778], [-8.021, 7.273, 21.72], [0.99, 3.666, 21.676], [-3.536, 2.744, 21.74], [0.955, 6.351, 21.726], [-3.529, 5.477, 21.727], [-3.526, 8.181, 21.779], [-5.931, 5.757, 22.989], [-5.908, 8.452, 22.983], [3.046, 4.826, 22.964], [-1.425, 3.966, 22.869], [-1.475, 1.22, 22.929], [-1.455, 6.655, 22.948], [-1.453, 9.368, 23.035]]}}, {"contact_face": "(311)", "contact_strains_percent": [3.5, -6.9], "area_angstrom2": 85.4, "formula": "Cd40Pd75Se18Te21", "electron_barrier_eV": 0.03, "hole_barrier_eV": 1.07, "interface_energy_J_per_m2": 0.03, "rough_electron_barriers_at_the_semiconductors_upper_and_lower_faces_from_the_field_in_its_middle_eV": [-0.05, 0.11], "k_mesh": [4, 2, 1], "largest_force_eV_per_angstrom": 0.034, "relaxation_settled": true, "thickest_mixed_layer_angstrom": 2.6, "contact_atoms": 75, "contact_atoms_over_3.6_angstrom_from_the_semiconductors": 34, "structure_from_the_learned_potential": {"lattice_angstrom": [[4.501, 6.324, 0.0], [-9.002, 6.324, 0.0], [-0.448, 1.15, 41.107]], "species": ["Pd", "Pd", "Pd", "Pd", "Pd", "Pd", "Pd", "Pd", "Pd", "Pd", "Pd", "Pd", "Cd", "Pd", "Te", "Te", "Cd", "Pd", "Pd", "Pd", "Pd", "Te", "Cd", "Pd", "Pd", "Pd", "Cd", "Se", "Cd", "Se", "Cd", "Se", "Te", "Cd", "Te", "Te", "Cd", "Cd", "Se", "Cd", "Se", "Cd", "Se", "Cd", "Cd", "Te", "Cd", "Te", "Cd", "Te", "Se", "Cd", "Se", "Cd", "Se", "Cd", "Cd", "Te", "Cd", "Te", "Cd", "Te", "Se", "Cd", "Se", "Cd", "Se", "Cd", "Cd", "Te", "Cd", "Te", "Cd", "Te", "Se", "Cd", "Se", "Cd", "Se", "Cd", "Cd", "Cd", "Cd", "Te", "Te", "Te", "Se", "Se", "Se", "Cd", "Cd", "Cd", "Cd", "Cd", "Pd", "Te", "Cd", "Pd", "Pd", "Pd", "Pd", "Pd", "Cd", "Te", "Te", "Pd", "Pd", "Pd", "Pd", "Pd", "Pd", "Pd", "Pd", "Pd", "Pd", "Pd", "Pd", "Pd", "Pd", "Pd", "Pd", "Pd", "Pd", "Pd", "Pd", "Pd", "Pd", "Pd", "Pd", "Pd", "Pd", "Pd", "Pd", "Pd", "Pd", "Pd", "Pd", "Pd", "Pd", "Pd", "Pd", "Pd", "Pd", "Pd", "Pd", "Pd", "Pd", "Pd", "Pd", "Pd", "Pd", "Pd", "Pd", "Pd"], "cartesian_positions_angstrom": [[-3.019, 5.896, -16.913], [2.118, 7.661, -16.728], [0.244, 2.231, -16.74], [-5.556, 4.944, -16.739], [-6.229, 9.52, -16.747], [-3.6, 10.246, -16.658], [-0.434, 6.679, -16.643], [0.055, 9.152, -15.475], [-1.879, 3.892, -15.616], [-7.602, 6.295, -15.496], [-5.123, 7.355, -15.51], [3.309, 5.573, -15.373], [0.748, 4.624, -15.351], [-2.47, 7.891, -15.261], [-0.945, 1.811, -14.435], [-4.785, 9.69, -14.343], [-3.858, 5.331, -14.341], [-2.165, 10.423, -14.202], [1.214, 7.012, -14.082], [-7.294, 8.602, -14.155], [-1.237, 5.715, -13.592], [-0.897, 8.282, -13.193], [-6.108, 6.481, -12.918], [2.252, 4.697, -12.789], [-2.728, 3.3, -12.897], [-8.846, 6.439, -12.789], [2.224, 7.192, -11.568], [-0.047, 4.754, -11.567], [1.24, 2.36, -11.471], [-4.404, 5.016, -11.334], [-2.249, 10.08, -11.123], [-4.67, 11.071, -10.966], [-2.15, 7.983, -9.161], [-0.021, 6.092, -9.139], [-6.788, 7.879, -8.979], [2.227, 7.83, -8.897], [-4.412, 6.34, -8.999], [-4.506, 12.485, -8.69], [-4.514, 4.802, -6.784], [-2.177, 9.513, -6.803], [-4.48, 10.917, -6.593], [2.192, 3.273, -6.75], [-0.036, 4.76, -6.791], [-2.295, 3.354, -6.696], [-4.501, 6.213, -4.5], [-2.25, 7.905, -4.5], [-4.501, 12.537, -4.5], [-6.751, 7.905, -4.5], [0.0, 6.213, -4.5], [2.25, 7.905, -4.5], [-4.501, 4.744, -2.25], [-2.25, 9.598, -2.25], [-4.501, 11.068, -2.25], [2.25, 3.273, -2.25], [0.0, 4.744, -2.25], [-2.25, 3.273, -2.25], [-4.501, 6.213, 0.0], [-2.25, 7.905, 0.0], [-4.501, 12.537, 0.0], [-6.751, 7.905, 0.0], [0.0, 6.213, 0.0], [2.25, 7.905, 0.0], [-4.501, 4.744, 2.25], [-2.25, 9.598, 2.25], [-4.501, 11.068, 2.25], [2.25, 3.273, 2.25], [0.0, 4.744, 2.25], [-2.25, 3.273, 2.25], [-4.501, 6.213, 4.5], [-2.25, 7.905, 4.5], [-4.501, 12.537, 4.5], [-6.751, 7.905, 4.5], [0.0, 6.213, 4.5], [2.25, 7.905, 4.5], [-4.457, 4.644, 6.657], [-2.283, 9.631, 6.724], [-4.57, 11.032, 6.719], [2.221, 3.214, 6.802], [0.03, 4.76, 6.742], [-2.169, 3.207, 6.797], [-0.016, 6.528, 8.721], [-4.479, 6.137, 8.824], [-4.571, 12.372, 9.013], [-6.817, 7.708, 9.011], [-2.36, 8.003, 9.007], [-2.138, 1.682, 9.211], [-4.583, 10.556, 11.1], [-4.455, 4.692, 11.077], [-0.068, 5.479, 11.164], [-2.041, 3.648, 11.376], [-1.851, 9.091, 11.582], [-6.252, 7.952, 11.713], [2.424, 5.914, 12.064], [-1.72, 6.512, 13.092], [-4.682, 6.15, 13.084], [-0.242, 2.067, 13.163], [-3.023, 11.284, 13.259], [-5.692, 9.989, 13.423], [-2.038, 8.867, 14.312], [-1.46, 4.122, 14.362], [-7.058, 7.362, 14.314], [3.734, 6.227, 14.492], [1.139, 5.161, 14.596], [-4.051, 3.399, 14.625], [-4.519, 8.011, 14.867], [-3.322, 5.745, 15.655], [-5.995, 5.016, 15.614], [1.739, 7.71, 15.708], [-0.806, 6.697, 15.73], [-4.036, 10.43, 15.784], [-0.143, 2.261, 15.847], [-6.602, 9.498, 15.974], [-8.07, 6.428, 16.971], [-2.909, 8.173, 17.01], [2.854, 5.569, 17.034], [-0.389, 9.128, 16.986], [-2.271, 3.685, 17.096], [0.271, 4.595, 17.122], [-5.52, 7.236, 17.114], [-4.39, 5.116, 18.271], [-1.19, 1.542, 18.278], [-2.472, 10.601, 18.186], [0.743, 6.985, 18.218], [-5.044, 9.675, 18.283], [-1.827, 6.044, 18.254], [1.359, 2.406, 18.335], [-6.535, 6.57, 19.522], [-3.336, 2.969, 19.52], [-4.589, 12.044, 19.459], [-1.394, 8.431, 19.417], [1.831, 4.813, 19.474], [-3.958, 7.496, 19.472], [-0.756, 3.872, 19.543], [0.348, 1.7, 20.766], [-5.457, 4.41, 20.725], [2.283, 7.159, 20.705], [-3.513, 9.882, 20.652], [-0.281, 6.279, 20.654], [-6.096, 8.966, 20.697], [-2.875, 5.335, 20.692], [-1.782, 3.166, 21.956], [-7.57, 5.844, 21.989], [0.136, 8.596, 21.963], [3.36, 5.009, 21.899], [-2.411, 7.735, 21.838], [0.798, 4.103, 21.926], [-5.011, 6.795, 21.891], [-3.929, 4.634, 23.132], [-0.675, 0.973, 23.193], [-1.98, 9.996, 23.225], [1.234, 6.468, 23.144], [-4.562, 9.181, 23.073], [-1.32, 5.572, 23.053], [-7.111, 8.258, 23.146]]}, "structure_relaxed_in_r2scan": {"lattice_angstrom": [[4.501, 6.324, 0.0], [-9.002, 6.324, 0.0], [-0.474, 1.161, 41.116]], "species": ["Pd", "Pd", "Pd", "Pd", "Pd", "Pd", "Pd", "Pd", "Pd", "Pd", "Pd", "Pd", "Cd", "Pd", "Te", "Te", "Cd", "Pd", "Pd", "Pd", "Pd", "Te", "Cd", "Pd", "Pd", "Pd", "Cd", "Se", "Cd", "Se", "Cd", "Se", "Te", "Cd", "Te", "Te", "Cd", "Cd", "Se", "Cd", "Se", "Cd", "Se", "Cd", "Cd", "Te", "Cd", "Te", "Cd", "Te", "Se", "Cd", "Se", "Cd", "Se", "Cd", "Cd", "Te", "Cd", "Te", "Cd", "Te", "Se", "Cd", "Se", "Cd", "Se", "Cd", "Cd", "Te", "Cd", "Te", "Cd", "Te", "Se", "Cd", "Se", "Cd", "Se", "Cd", "Cd", "Cd", "Cd", "Te", "Te", "Te", "Se", "Se", "Se", "Cd", "Cd", "Cd", "Cd", "Cd", "Pd", "Te", "Cd", "Pd", "Pd", "Pd", "Pd", "Pd", "Cd", "Te", "Te", "Pd", "Pd", "Pd", "Pd", "Pd", "Pd", "Pd", "Pd", "Pd", "Pd", "Pd", "Pd", "Pd", "Pd", "Pd", "Pd", "Pd", "Pd", "Pd", "Pd", "Pd", "Pd", "Pd", "Pd", "Pd", "Pd", "Pd", "Pd", "Pd", "Pd", "Pd", "Pd", "Pd", "Pd", "Pd", "Pd", "Pd", "Pd", "Pd", "Pd", "Pd", "Pd", "Pd", "Pd", "Pd", "Pd", "Pd", "Pd", "Pd"], "cartesian_positions_angstrom": [[-3.015, 5.86, -16.872], [2.111, 7.636, -16.768], [0.243, 2.217, -16.74], [-5.558, 4.942, -16.729], [-6.223, 9.503, -16.742], [-3.588, 10.265, -16.667], [-0.45, 6.663, -16.655], [0.059, 9.144, -15.52], [-1.878, 3.849, -15.618], [-7.601, 6.306, -15.458], [-5.13, 7.339, -15.486], [3.317, 5.562, -15.369], [0.75, 4.614, -15.377], [-2.469, 7.945, -15.312], [-0.943, 1.802, -14.433], [-4.73, 9.678, -14.353], [-3.86, 5.317, -14.339], [-2.127, 10.453, -14.172], [1.22, 7.009, -14.132], [-7.287, 8.638, -14.154], [-1.225, 5.695, -13.624], [-0.867, 8.27, -13.22], [-6.125, 6.515, -12.906], [2.247, 4.752, -12.769], [-2.812, 3.281, -12.886], [-8.881, 6.441, -12.76], [2.185, 7.216, -11.57], [-0.049, 4.754, -11.529], [1.26, 2.386, -11.482], [-4.394, 5.022, -11.326], [-2.25, 10.078, -11.187], [-4.663, 11.059, -10.93], [-2.155, 8.002, -9.163], [-0.041, 6.075, -9.138], [-6.785, 7.892, -8.964], [2.223, 7.803, -8.871], [-4.412, 6.334, -9.002], [-4.49, 12.476, -8.689], [-4.516, 4.806, -6.773], [-2.176, 9.52, -6.811], [-4.478, 10.915, -6.578], [2.187, 3.29, -6.752], [-0.047, 4.757, -6.771], [-2.302, 3.352, -6.708], [-4.501, 6.213, -4.5], [-2.25, 7.905, -4.5], [-4.501, 12.537, -4.5], [-6.751, 7.905, -4.5], [0.0, 6.213, -4.5], [2.25, 7.905, -4.5], [-4.501, 4.744, -2.25], [-2.25, 9.598, -2.25], [-4.501, 11.068, -2.25], [2.25, 3.273, -2.25], [0.0, 4.744, -2.25], [-2.25, 3.273, -2.25], [-4.501, 6.213, 0.0], [-2.25, 7.905, 0.0], [-4.501, 12.537, 0.0], [-6.751, 7.905, 0.0], [0.0, 6.213, 0.0], [2.25, 7.905, 0.0], [-4.501, 4.744, 2.25], [-2.25, 9.598, 2.25], [-4.501, 11.068, 2.25], [2.25, 3.273, 2.25], [0.0, 4.744, 2.25], [-2.25, 3.273, 2.25], [-4.501, 6.213, 4.5], [-2.25, 7.905, 4.5], [-4.501, 12.537, 4.5], [-6.751, 7.905, 4.5], [0.0, 6.213, 4.5], [2.25, 7.905, 4.5], [-4.451, 4.642, 6.64], [-2.283, 9.648, 6.723], [-4.564, 11.04, 6.71], [2.234, 3.217, 6.811], [0.045, 4.757, 6.727], [-2.16, 3.224, 6.794], [0.007, 6.518, 8.719], [-4.47, 6.138, 8.814], [-4.582, 12.367, 9.025], [-6.81, 7.71, 9.01], [-2.342, 7.995, 8.969], [-2.127, 1.704, 9.191], [-4.568, 10.55, 11.049], [-4.452, 4.685, 11.044], [-0.025, 5.453, 11.135], [-2.044, 3.664, 11.424], [-1.848, 9.037, 11.588], [-6.266, 7.919, 11.734], [2.451, 5.91, 12.062], [-1.721, 6.494, 13.107], [-4.734, 6.086, 13.093], [-0.238, 2.072, 13.165], [-3.033, 11.251, 13.266], [-5.682, 9.97, 13.394], [-2.042, 8.855, 14.312], [-1.46, 4.113, 14.361], [-7.073, 7.337, 14.32], [3.72, 6.225, 14.47], [1.138, 5.174, 14.586], [-4.044, 3.412, 14.653], [-4.536, 8.003, 14.859], [-3.332, 5.762, 15.664], [-6.004, 5.016, 15.647], [1.728, 7.708, 15.712], [-0.806, 6.691, 15.738], [-4.049, 10.426, 15.775], [-0.146, 2.228, 15.865], [-6.618, 9.506, 15.941], [-8.058, 6.406, 16.989], [-2.906, 8.189, 17.011], [2.856, 5.58, 17.027], [-0.384, 9.128, 17.005], [-2.268, 3.702, 17.09], [0.278, 4.593, 17.108], [-5.519, 7.266, 17.11], [-4.388, 5.143, 18.262], [-1.185, 1.556, 18.293], [-2.472, 10.592, 18.204], [0.739, 6.99, 18.222], [-5.042, 9.695, 18.281], [-1.828, 6.061, 18.249], [1.369, 2.426, 18.33], [-6.528, 6.592, 19.513], [-3.333, 2.975, 19.51], [-4.579, 12.045, 19.476], [-1.403, 8.432, 19.438], [1.839, 4.816, 19.481], [-3.954, 7.51, 19.481], [-0.752, 3.891, 19.542], [0.344, 1.708, 20.765], [-5.46, 4.425, 20.714], [2.279, 7.149, 20.715], [-3.511, 9.872, 20.682], [-0.285, 6.269, 20.659], [-6.088, 8.961, 20.707], [-2.877, 5.337, 20.685], [-1.779, 3.151, 21.946], [-7.582, 5.859, 21.982], [0.124, 8.588, 21.946], [3.362, 4.992, 21.912], [-2.423, 7.706, 21.877], [0.804, 4.088, 21.939], [-5.016, 6.792, 21.902], [-3.936, 4.635, 23.117], [-0.686, 0.968, 23.214], [-1.991, 10.014, 23.198], [1.217, 6.453, 23.152], [-4.566, 9.166, 23.126], [-1.336, 5.541, 23.062], [-7.115, 8.251, 23.164]]}}, {"contact_face": "(100)", "contact_strains_percent": [-0.7, -6.2], "area_angstrom2": 85.4, "formula": "Cd40Pd80Se18Te21", "electron_barrier_eV": -0.08, "hole_barrier_eV": 1.18, "interface_energy_J_per_m2": 0.1, "rough_electron_barriers_at_the_semiconductors_upper_and_lower_faces_from_the_field_in_its_middle_eV": [-0.01, -0.16], "k_mesh": [4, 2, 1], "largest_force_eV_per_angstrom": 0.044, "relaxation_settled": true, "thickest_mixed_layer_angstrom": 2.0, "contact_atoms": 80, "contact_atoms_over_3.6_angstrom_from_the_semiconductors": 48, "structure_from_the_learned_potential": {"lattice_angstrom": [[4.501, 6.324, 0.0], [-9.002, 6.324, 0.0], [3.178, -2.125, 43.455]], "species": ["Pd", "Pd", "Pd", "Pd", "Pd", "Pd", "Pd", "Pd", "Pd", "Pd", "Pd", "Pd", "Pd", "Pd", "Pd", "Pd", "Pd", "Pd", "Pd", "Pd", "Pd", "Pd", "Cd", "Te", "Te", "Te", "Cd", "Cd", "Pd", "Cd", "Se", "Se", "Cd", "Se", "Cd", "Te", "Te", "Te", "Cd", "Cd", "Cd", "Se", "Cd", "Se", "Cd", "Se", "Cd", "Cd", "Te", "Cd", "Te", "Cd", "Te", "Se", "Cd", "Se", "Cd", "Se", "Cd", "Cd", "Te", "Cd", "Te", "Cd", "Te", "Se", "Cd", "Se", "Cd", "Se", "Cd", "Cd", "Te", "Cd", "Te", "Cd", "Te", "Se", "Cd", "Se", "Cd", "Se", "Cd", "Cd", "Cd", "Te", "Te", "Cd", "Te", "Se", "Cd", "Cd", "Se", "Cd", "Se", "Cd", "Cd", "Te", "Te", "Te", "Cd", "Pd", "Pd", "Pd", "Pd", "Pd", "Pd", "Pd", "Pd", "Pd", "Cd", "Pd", "Pd", "Pd", "Pd", "Pd", "Pd", "Pd", "Pd", "Pd", "Pd", "Pd", "Pd", "Pd", "Pd", "Pd", "Pd", "Pd", "Pd", "Pd", "Pd", "Pd", "Pd", "Pd", "Pd", "Pd", "Pd", "Pd", "Pd", "Pd", "Pd", "Pd", "Pd", "Pd", "Pd", "Pd", "Pd", "Pd", "Pd", "Pd", "Pd", "Pd", "Pd", "Pd", "Pd", "Pd", "Pd", "Pd", "Pd"], "cartesian_positions_angstrom": [[-4.003, 3.219, -17.716], [-7.016, 5.335, -17.607], [-1.39, 3.727, -17.701], [-1.722, 6.335, -17.669], [0.854, 6.939, -17.682], [-4.761, 8.494, -17.575], [-1.05, 1.124, -17.625], [1.18, 4.339, -17.575], [-7.425, 8.017, -17.549], [-2.098, 8.969, -17.553], [-4.347, 5.838, -17.527], [-5.184, 11.152, -17.504], [-8.461, 6.362, -15.545], [-3.726, 9.975, -15.519], [-5.587, 4.35, -15.534], [-5.764, 7.016, -15.507], [-6.406, 9.705, -15.51], [-2.886, 4.375, -15.531], [-3.029, 7.196, -15.51], [-0.213, 2.692, -15.47], [-0.177, 8.089, -15.464], [2.257, 6.203, -15.43], [-0.402, 5.425, -15.382], [-2.426, 2.193, -14.199], [-2.065, 8.897, -13.868], [-7.406, 7.998, -13.787], [-4.267, 5.778, -13.58], [-5.133, 11.316, -13.56], [1.188, 4.317, -13.414], [-2.238, 3.296, -11.412], [-0.168, 4.958, -11.405], [-4.459, 4.811, -11.149], [-2.216, 9.722, -11.089], [-4.525, 11.023, -11.027], [2.067, 3.465, -10.974], [-2.268, 1.631, -9.126], [-2.185, 7.903, -8.998], [-6.76, 7.883, -8.994], [0.053, 6.182, -9.008], [-4.448, 6.276, -8.905], [4.453, 6.286, -8.866], [-4.492, 4.733, -6.738], [-2.246, 9.594, -6.733], [-4.513, 11.046, -6.723], [2.234, 3.26, -6.734], [-0.006, 4.735, -6.767], [-2.25, 3.233, -6.779], [-4.501, 6.213, -4.5], [-2.25, 7.905, -4.5], [-4.501, 12.537, -4.5], [-6.751, 7.905, -4.5], [0.0, 6.213, -4.5], [2.25, 7.905, -4.5], [-4.501, 4.744, -2.25], [-2.25, 9.598, -2.25], [-4.501, 11.068, -2.25], [2.25, 3.273, -2.25], [0.0, 4.744, -2.25], [-2.25, 3.273, -2.25], [-4.501, 6.213, 0.0], [-2.25, 7.905, 0.0], [-4.501, 12.537, 0.0], [-6.751, 7.905, 0.0], [0.0, 6.213, 0.0], [2.25, 7.905, 0.0], [-4.501, 4.744, 2.25], [-2.25, 9.598, 2.25], [-4.501, 11.068, 2.25], [2.25, 3.273, 2.25], [0.0, 4.744, 2.25], [-2.25, 3.273, 2.25], [-4.501, 6.213, 4.5], [-2.25, 7.905, 4.5], [-4.501, 12.537, 4.5], [-6.751, 7.905, 4.5], [0.0, 6.213, 4.5], [2.25, 7.905, 4.5], [-4.484, 4.737, 6.733], [-2.24, 9.602, 6.735], [-4.522, 11.036, 6.72], [2.216, 3.262, 6.741], [-0.017, 4.742, 6.767], [-2.244, 3.227, 6.787], [4.409, 6.271, 8.876], [-4.437, 6.298, 8.896], [-6.782, 7.844, 8.964], [-2.179, 7.926, 9.001], [-0.006, 6.104, 9.078], [-2.316, 1.603, 9.106], [-4.574, 10.961, 11.031], [2.014, 3.337, 11.038], [-2.191, 9.75, 11.092], [-4.406, 4.818, 11.134], [-2.131, 3.341, 11.324], [-0.03, 4.913, 11.424], [-5.223, 11.211, 13.528], [-4.148, 5.781, 13.557], [-7.11, 8.273, 13.643], [-1.894, 8.906, 13.857], [-2.28, 2.235, 14.165], [-0.072, 5.321, 15.385], [-0.026, 2.609, 15.435], [-0.013, 8.024, 15.442], [2.496, 6.296, 15.462], [-5.605, 7.095, 15.455], [-2.853, 7.187, 15.477], [-2.67, 4.419, 15.5], [-3.628, 9.925, 15.487], [-6.325, 9.821, 15.538], [-5.429, 4.352, 15.523], [-8.24, 6.282, 15.556], [-4.181, 5.844, 17.479], [-1.928, 8.946, 17.523], [-5.023, 11.119, 17.566], [-7.231, 8.01, 17.564], [-1.531, 6.305, 17.613], [-1.216, 3.689, 17.668], [-4.585, 8.479, 17.592], [1.342, 4.327, 17.666], [1.044, 6.939, 17.693], [-3.836, 3.219, 17.668], [-0.843, 1.105, 17.692], [-6.829, 5.303, 17.64], [-6.082, 9.531, 19.662], [-8.32, 6.356, 19.662], [2.54, 5.844, 19.708], [-0.108, 5.326, 19.724], [0.293, 2.676, 19.7], [-2.36, 2.17, 19.735], [-0.494, 7.963, 19.691], [-3.086, 7.416, 19.632], [-2.734, 4.808, 19.676], [-5.336, 4.263, 19.67], [-3.452, 10.039, 19.627], [-5.695, 6.895, 19.62], [1.411, 4.263, 21.73], [-0.84, 1.101, 21.727], [1.006, 6.912, 21.752], [-1.616, 6.384, 21.761], [-1.235, 3.754, 21.749], [-3.86, 3.225, 21.77], [-1.962, 9.001, 21.744], [-4.563, 8.465, 21.703], [-4.214, 5.847, 21.734], [-6.82, 5.301, 21.703], [-4.944, 11.098, 21.711], [-7.188, 7.939, 21.709], [-0.099, 5.32, 23.805], [-2.361, 2.169, 23.794], [-0.483, 7.95, 23.852], [-3.097, 7.434, 23.831], [-2.717, 4.805, 23.844], [-5.338, 4.261, 23.82], [-3.445, 10.046, 23.784], [-6.068, 9.52, 23.739], [-5.692, 6.887, 23.776], [-8.322, 6.357, 23.724], [2.526, 5.847, 23.751], [0.279, 2.689, 23.747]]}, "structure_relaxed_in_r2scan": {"lattice_angstrom": [[4.501, 6.324, 0.0], [-9.002, 6.324, 0.0], [3.186, -2.133, 43.505]], "species": ["Pd", "Pd", "Pd", "Pd", "Pd", "Pd", "Pd", "Pd", "Pd", "Pd", "Pd", "Pd", "Pd", "Pd", "Pd", "Pd", "Pd", "Pd", "Pd", "Pd", "Pd", "Pd", "Cd", "Te", "Te", "Te", "Cd", "Cd", "Pd", "Cd", "Se", "Se", "Cd", "Se", "Cd", "Te", "Te", "Te", "Cd", "Cd", "Cd", "Se", "Cd", "Se", "Cd", "Se", "Cd", "Cd", "Te", "Cd", "Te", "Cd", "Te", "Se", "Cd", "Se", "Cd", "Se", "Cd", "Cd", "Te", "Cd", "Te", "Cd", "Te", "Se", "Cd", "Se", "Cd", "Se", "Cd", "Cd", "Te", "Cd", "Te", "Cd", "Te", "Se", "Cd", "Se", "Cd", "Se", "Cd", "Cd", "Cd", "Te", "Te", "Cd", "Te", "Se", "Cd", "Cd", "Se", "Cd", "Se", "Cd", "Cd", "Te", "Te", "Te", "Cd", "Pd", "Pd", "Pd", "Pd", "Pd", "Pd", "Pd", "Pd", "Pd", "Cd", "Pd", "Pd", "Pd", "Pd", "Pd", "Pd", "Pd", "Pd", "Pd", "Pd", "Pd", "Pd", "Pd", "Pd", "Pd", "Pd", "Pd", "Pd", "Pd", "Pd", "Pd", "Pd", "Pd", "Pd", "Pd", "Pd", "Pd", "Pd", "Pd", "Pd", "Pd", "Pd", "Pd", "Pd", "Pd", "Pd", "Pd", "Pd", "Pd", "Pd", "Pd", "Pd", "Pd", "Pd", "Pd", "Pd", "Pd", "Pd"], "cartesian_positions_angstrom": [[-4.021, 3.226, -17.698], [-7.028, 5.346, -17.606], [-1.41, 3.724, -17.695], [-1.724, 6.336, -17.666], [0.853, 6.958, -17.668], [-4.772, 8.494, -17.57], [-1.054, 1.123, -17.62], [1.159, 4.356, -17.576], [-7.435, 8.026, -17.566], [-2.116, 8.979, -17.57], [-4.353, 5.842, -17.529], [-5.198, 11.155, -17.526], [-8.506, 6.387, -15.542], [-3.724, 10.019, -15.539], [-5.557, 4.336, -15.534], [-5.788, 6.996, -15.512], [-6.386, 9.696, -15.526], [-2.874, 4.379, -15.508], [-3.054, 7.216, -15.505], [-0.209, 2.72, -15.485], [-0.213, 8.058, -15.438], [2.233, 6.174, -15.422], [-0.407, 5.418, -15.398], [-2.432, 2.172, -14.224], [-2.104, 8.936, -13.872], [-7.408, 8.01, -13.801], [-4.277, 5.778, -13.578], [-5.142, 11.308, -13.557], [1.186, 4.318, -13.392], [-2.229, 3.261, -11.466], [-0.162, 4.917, -11.34], [-4.433, 4.802, -11.121], [-2.195, 9.73, -11.099], [-4.512, 11.009, -10.992], [2.089, 3.462, -10.992], [-2.274, 1.621, -9.128], [-2.181, 7.902, -8.992], [-6.757, 7.882, -8.987], [0.049, 6.158, -8.997], [-4.443, 6.267, -8.907], [4.45, 6.278, -8.868], [-4.49, 4.736, -6.722], [-2.244, 9.601, -6.752], [-4.509, 11.048, -6.704], [2.238, 3.268, -6.747], [-0.008, 4.726, -6.738], [-2.255, 3.233, -6.802], [-4.501, 6.213, -4.5], [-2.25, 7.905, -4.5], [-4.501, 12.537, -4.5], [-6.751, 7.905, -4.5], [0.0, 6.213, -4.5], [2.25, 7.905, -4.5], [-4.501, 4.744, -2.25], [-2.25, 9.598, -2.25], [-4.501, 11.068, -2.25], [2.25, 3.273, -2.25], [0.0, 4.744, -2.25], [-2.25, 3.273, -2.25], [-4.501, 6.213, 0.0], [-2.25, 7.905, 0.0], [-4.501, 12.537, 0.0], [-6.751, 7.905, 0.0], [0.0, 6.213, 0.0], [2.25, 7.905, 0.0], [-4.501, 4.744, 2.25], [-2.25, 9.598, 2.25], [-4.501, 11.068, 2.25], [2.25, 3.273, 2.25], [0.0, 4.744, 2.25], [-2.25, 3.273, 2.25], [-4.501, 6.213, 4.5], [-2.25, 7.905, 4.5], [-4.501, 12.537, 4.5], [-6.751, 7.905, 4.5], [0.0, 6.213, 4.5], [2.25, 7.905, 4.5], [-4.482, 4.736, 6.715], [-2.241, 9.613, 6.746], [-4.523, 11.037, 6.702], [2.215, 3.268, 6.751], [-0.017, 4.743, 6.75], [-2.246, 3.228, 6.809], [4.402, 6.265, 8.872], [-4.44, 6.287, 8.891], [-6.785, 7.841, 8.955], [-2.182, 7.924, 8.99], [-0.002, 6.102, 9.072], [-2.312, 1.61, 9.124], [-4.576, 10.954, 10.992], [2.02, 3.346, 11.049], [-2.191, 9.76, 11.096], [-4.395, 4.804, 11.098], [-2.113, 3.342, 11.382], [-0.015, 4.934, 11.414], [-5.197, 11.178, 13.521], [-4.162, 5.782, 13.538], [-7.123, 8.258, 13.625], [-1.929, 8.924, 13.844], [-2.307, 2.204, 14.158], [-0.078, 5.309, 15.336], [-0.036, 2.622, 15.403], [-0.06, 7.993, 15.408], [2.49, 6.26, 15.435], [-5.625, 7.071, 15.441], [-2.893, 7.202, 15.458], [-2.661, 4.416, 15.462], [-3.607, 9.966, 15.499], [-6.305, 9.787, 15.531], [-5.394, 4.335, 15.507], [-8.264, 6.308, 15.568], [-4.18, 5.843, 17.474], [-1.94, 8.949, 17.523], [-5.032, 11.113, 17.559], [-7.243, 8.015, 17.557], [-1.518, 6.3, 17.574], [-1.219, 3.683, 17.634], [-4.597, 8.47, 17.575], [1.328, 4.343, 17.637], [1.048, 6.948, 17.643], [-3.838, 3.215, 17.628], [-0.852, 1.098, 17.669], [-6.828, 5.313, 17.628], [-6.091, 9.533, 19.657], [-8.332, 6.356, 19.67], [2.531, 5.844, 19.703], [-0.112, 5.322, 19.717], [0.29, 2.676, 19.702], [-2.362, 2.168, 19.717], [-0.491, 7.956, 19.675], [-3.085, 7.408, 19.62], [-2.737, 4.807, 19.659], [-5.336, 4.257, 19.667], [-3.46, 10.037, 19.627], [-5.7, 6.891, 19.63], [1.406, 4.259, 21.744], [-0.846, 1.101, 21.747], [1.0, 6.909, 21.756], [-1.616, 6.377, 21.765], [-1.24, 3.752, 21.749], [-3.861, 3.223, 21.778], [-1.966, 8.992, 21.746], [-4.569, 8.467, 21.712], [-4.214, 5.848, 21.749], [-6.826, 5.295, 21.716], [-4.953, 11.098, 21.735], [-7.193, 7.936, 21.735], [-0.108, 5.316, 23.834], [-2.361, 2.169, 23.82], [-0.485, 7.947, 23.875], [-3.101, 7.431, 23.859], [-2.718, 4.8, 23.871], [-5.342, 4.259, 23.839], [-3.447, 10.04, 23.813], [-6.07, 9.522, 23.769], [-5.695, 6.887, 23.804], [-8.329, 6.354, 23.772], [2.514, 5.846, 23.784], [0.275, 2.69, 23.782]]}}], "notes_on_the_results": {"notes": ["at electron barriers under 0.14 eV the Fermi level is inside r²SCAN's own conduction band, whose electrons may hold the barrier up", "in all of its cells the two crystals have mixed, so the interface isn't abrupt: the barrier there is that of the mixed layer found, and not of the contact's own crystal and face, and the interface energy includes the heat of that reaction, as far as this thin cell and short search let it go", "the search could add or remove atoms at the chemical potentials given, as if from a reservoir, and the interface energy includes what that gained; had the two crystals been their only source, with pure elements left over or the alloy's proportions shifted, the same cells would give 0.09 J/m², or less if those elements reacted in turn"]}, "run_times": ["structure search with the learned potential PET-MAD, 8 runs (109 to 162 atoms): 649 to 1,150 s each on 16 vCPUs (AMD EPYC, Intel Xeon).", "r²SCAN relaxation in our DFT code, 4 runs (145 to 159 atoms): 276 to 364 s each on 16 vCPUs (AMD EPYC).", "r²SCAN single point in our DFT code (145 atoms): 1,297 s on 16 vCPUs (AMD EPYC).", "r²SCAN single point in our DFT code, 3 runs (154 to 159 atoms): 152 to 308 s each on 60 vCPUs (AMD EPYC, Intel Xeon)."]}